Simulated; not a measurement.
{"formula": "BaMnF5", "space_group": "P2_12_12_1", "property": "magnetic ground state among collinear orders", "method": {"name": "r²SCAN+U (U = 1.7 eV on Mn)", "program": "dft", "known_error": "On oxides and halides with a U in our tests, it told rightly whether a magnet has a net moment or is an antiferromagnet in 158 of 184, missed measured ordered moments by 0.3 μB on average, and gave an order to 10 of 11 that really have none. Its competing phases and elements may have used one too. Put on one zero, their energies agreed within 0.13 meV per atom in nine of ten, but about one magnetic run in fifty ended in another state."}, "notes": ["The moments are spins alone, and a site's is that within a sphere whose radius is about 0.4 of its atom's shortest bond.", "A label such as F2 counts that element's sites, in the structure's order.", "In our tests on five chlorides and bromides, the gap in r²SCAN with a U was up to 1.5 eV too narrow. We have tested no fluoride, whose gap may be several eV too narrow."], "caution": "Some of these results are doubtful; see the notes after them.", "values": {"magnetic_order": "ferromagnetic", "kind_of_order_is_decided_in_this_method": false, "net_moment_μB_per_formula_unit": 4.0, "magnetisation_T": 0.47, "site_moments_μB": {"Mn": 3.27, "F2": 0.04, "F4": 0.06}, "list_of_orders": [{"order": "parallel spins", "energy_meV_per_magnetic_atom": 0}, {"order": "spins opposed in none of the Mn–Mn pairs at 3.74 Å, none at 4.84 Å, all at 5.43 Å and half at 5.73 Å", "energy_meV_per_magnetic_atom": 0.4}, {"order": "spins opposed in none of the Mn–Mn pairs at 3.74 Å, none at 4.84 Å, none at 5.43 Å and all at 5.73 Å", "energy_meV_per_magnetic_atom": 0.6}, {"order": "spins opposed in half of the Mn–Mn pairs at 3.74 Å, all at 4.84 Å, half at 5.43 Å and none at 5.73 Å", "energy_meV_per_magnetic_atom": 3.8}, {"order": "spins opposed in all of the Mn–Mn pairs at 3.74 Å, none at 4.84 Å, all at 5.43 Å and none at 5.73 Å", "energy_meV_per_magnetic_atom": 7.0}]}, "structure": {"cell": {"a": 4.836, "b": 5.82, "c": 14.148}, "sites": [["Ba", "4a", 0.2362, 0.1301, 0.1617], ["Mn", "4a", 0.1568, 0.114, 0.4159], ["F", "4a", -0.0012, 0.8857, 0.4874], ["F", "4a", 0.0533, 0.8755, 0.003], ["F", "4a", 0.1463, 0.615, 0.1651], ["F", "4a", 0.1942, 0.1293, 0.8226], ["F", "4a", 0.2047, 0.6465, 0.8416]], "relaxed_in": "r²SCAN+U (U = 1.7 eV on Mn)", "starting_structure": "a measured one from the Crystallography Open Database"}, "ground_state": {"method": "r²SCAN+U", "program": "dft", "energy_above_hull_meV_per_atom": 0}, "notes_on_the_results": {"notes": ["By their coarse meshes of k-points, the list's energies can be several meV off.", "The magnetic order is undecided, since the lowest states are too close to rank with confidence. One of them has opposed spins and no net moment, and the values are for another.", "This is the lowest state found from 14 collinear starts. The list's distances and energies, per Mn, are from rougher runs with fewer k-points, on the structure relaxed from parallel spins. With the full k-points, and relaxed only where that promised a gain, the best other state lies 0.4 meV per Mn higher. The gap depends on the order: in r²SCAN+U and on the same k-points, another state, with opposed spins and no net moment, has a gap that is 0.11 eV wider. The list leaves out further states, from +3.8 up.", "The electrons with a U may settle in several states, and this is the lowest that a search found in this cell."]}}